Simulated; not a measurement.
{"formula": "BaAu2Zn6", "space_group": "P4/mmm", "property": "electric field gradients and quadrupole couplings", "method": {"name": "r²SCAN", "program": "dft", "known_error": "These runs use's own PAW data, which differ from the ground state's."}, "notes": ["The gradients are for atoms at rest. Vzz is the tensor's principal value of largest size. A coupling is the size of eQVzz/h, for the isotope's tabulated quadrupole moment Q (Stone, IAEA, INDC(NDS)-0833, 2021). A site's number counts its element's sites in the structure's order.", "Spin–orbit coupling is left out, which can move the gradients at and beside Au. In our tests it moved some heavy elements' by next to nothing, and Bi's in Bi₂Se₃ by over half."], "caution": "Some of these results are doubtful; see the notes after them.", "values": {"sites": {"Ba": {"Vzz_1e21_V_per_m2": 4.34, "asymmetry": 0.0, "isotope": "137Ba", "quadrupole_coupling_size_MHz": 24.7, "highest_NQR_line_MHz": 12.4}, "Au": {"Vzz_1e21_V_per_m2": -10.6, "asymmetry": 0.0, "Vzz_axis": "along c (towards a neighbouring Au)", "isotope": "197Au", "quadrupole_coupling_size_MHz": 141, "highest_NQR_line_MHz": 70.3}, "Zn1": {"Vzz_1e21_V_per_m2": null}, "Zn2": {"Vzz_1e21_V_per_m2": 0.31, "asymmetry": 0.0, "isotope": "67Zn", "quadrupole_coupling_size_MHz": 0.915, "highest_NQR_line_MHz": 0.274}, "Zn3": {"Vzz_1e21_V_per_m2": 2.69, "asymmetry": 0.31, "isotope": "67Zn", "quadrupole_coupling_size_MHz": 7.94, "highest_NQR_line_MHz": 2.34}}}, "structure": {"cell": {"a": 4.362, "c": 8.938}, "sites": [["Ba", "1a", 0, 0, 0], ["Au", "2h", 0.5, 0.5, 0.1624], ["Zn", "1b", 0, 0, 0.5], ["Zn", "1d", 0.5, 0.5, 0.5], ["Zn", "4i", 0, 0.5, 0.3265]], "relaxed_in": "r²SCAN", "starting_structure": "a guess, made by putting other elements into a known structure and scaling its cell"}, "ground_state": {"method": "r²SCAN", "program": "dft", "energy_above_hull_meV_per_atom": 103, "magnetic_order": "none"}, "notes_on_the_results": {"notes": ["In 10²¹ V/m², Vzz comes out as +0.23 (asymmetry 0.00) at Zn1. That isn't given as a value, since it changes much with the k-points.", "By Löwdin's projections in the DFT code, Au's d orbitals hold 9.73 electrons, and dxy + dx²−y² − (dxz + dyz)/2 − dz² is 0.00, with z along the axis of Vzz. These counts move charge from anions to cations, so they compare only between sites with like neighbours, and to about 0.03 electron. A positive imbalance makes Vzz more positive, but uneven p orbitals, which aren't counted, often outweigh it.", "The gradient at Au is less sure than the known error says. Those of linear gold(I) were 11 to 38% too small, and those of square-planar gold(III) up to 1.9 mm/s off, most of all where the measured one is near zero.", "At Ba, Zn2 and Zn3, a coarser mesh of k-points may change the gradient by up to a quarter, or by 0.04 × 10²¹ V/m² where it is small."]}, "run_times": {"this_property": ["r²SCAN single point with electric field gradients (9 atoms, 2,366 k-points): 86 s on 4 vCPUs (Intel Xeon).", "r²SCAN single point with electric field gradients on a coarser k-mesh as a check (9 atoms, 1,152 k-points): 24 s on 4 vCPUs (Intel Xeon).", "r²SCAN single point (9 atoms, 512 k-points): 23 s on 4 vCPUs (AMD EPYC).", "Together these used 8.9 vCPU-minutes."]}}